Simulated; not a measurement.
{"formula": "AgMg2GeSe4", "space_group": "I-42m", "property": "magnetic moments under pressure", "method": {"name": "r²SCAN+rVV10, from cells of slightly less and more volume with the shape and atoms relaxed, at 0 K", "program": "dft", "known_error": "In our tests of r²SCAN on three strongly magnetic metals, the net moment's fall with pressure was within 12% of the measured one in two of them, but three times too small in YFe₂, and in 29 crystals whose d ln m/d ln V was 1 or more, another meta-GGA found no magnetic order in half, and typically differed by a factor of two in the rest."}, "caution": "The crystal's structure or ground state is in some doubt; see the notes after the results.", "structure": {"cell": {"a": 6.056, "c": 11.479}, "sites": [["Ag", "2a", 0, 0, 0], ["Mg", "4d", 0, 0.5, 0.25], ["Ge", "2b", 0, 0, 0.5], ["Se", "8i", 0.2427, 0.2427, 0.3741]], "relaxed_in": "r²SCAN+rVV10", "starting_structure": "a calculated one from the Alexandria database"}, "values": {"log_moment_slope_with_log_volume": 2.02, "hydrostatic_bulk_modulus_GPa": 49.7}, "ground_state": {"method": "r²SCAN+rVV10", "program": "dft", "energy_above_hull_meV_per_atom": 138, "magnetic_order": "ferromagnetic", "kind_of_order_is_decided_in_this_method": false}, "notes_on_the_results": {"notes": ["With 2% less and more volume (steps of 0.02 in ln V), and the shape and atoms relaxed, in the same magnetic order, the pressure changes by +1.03 and −0.96 GPa, which is a bulk modulus of 49.7 GPa. Each 1% of volume changes a by 0.22% and c by 0.55%.", "The integral of the spin density's size, which is 0.10 μB per atom, changes by −4.49% when squeezed and by +3.60% when stretched, so d ln m/d ln V is 2.02. The net moment changes by −0.031 and +0.024 μB per formula unit.", "The remaining notes are on the crystal's structure and ground state.", "The magnetic order is undecided, since the lowest states are too close to rank with confidence. DFT often gives a metal weak moments that the real one lacks, so this one's may not be real."]}, "run_times": {"this_property": ["r²SCAN+rVV10 relaxation in a fixed cell, 7 runs (8 atoms, 432 k-points, spin-polarised): from 22 s (1 step) to 34 s (3 steps) on 16 vCPUs (AMD EPYC), summing to 3.0 min."]}}